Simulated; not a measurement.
{"series": "Permittivity and gap: rutile TiO₂ with n times 2 La for Ti and 1 Mo for Ti, in the lowest arrangement found, stress-free", "what_changes": "the share", "about": "These values are gathered from the members' own records, and the series may have further members that aren't given here. A pair of members is compared in the methods that have both. The methods disagree on it if two put it in opposite orders, each by more than any stated margin, and it's otherwise too close to tell if one is within that margin. Signs are counted likewise. A percentage is null where the mean size is within the margin. Agreement between methods doesn't show that they're right.", "quantities": [{"quantity": "1000 over the mean static permittivity", "methods_and_checks": [{"for": ["n = 0"], "about": "DFT in VASP at 0 K, in small ordered cells, from structures that the learned potential PET-MAD proposed. Each functional has its own relaxations. A ferroelectric cell's permittivity is that of one frozen domain. So a dopant or strain that makes it more polar can lower it here, and yet raise it at room temperature, by bringing the Curie point nearer. No such permittivity has a check against measurements. Of the checks against measurements that bear on such cells, r²SCAN+rVV10 passed 1 and missed 2, as the members' records say. Undoped rutile TiO₂ is much too soft here. Its permittivity in r²SCAN+rVV10 is about 270 along a and 440 along c, against a measured 90 and 167 at room temperature, and 115 and 251 at 4 K (Samara and Peercy). So it probably turns polar too readily with strain or dopants. In PBEsol even the stress-free crystal distorts, by its vibration at (½, ½, ¼), which the real one doesn't."}, {"for": ["n = 1 in 8 formula units, Ti₅La₂MoO₁₆"], "about": "DFT in VASP at 0 K, in small ordered cells, from structures that the learned potential PET-MAD proposed. Each functional has its own relaxations. A ferroelectric cell's permittivity is that of one frozen domain. So a dopant or strain that makes it more polar can lower it here, and yet raise it at room temperature, by bringing the Curie point nearer. No such permittivity has a check against measurements. Of the checks against measurements that bear on such cells, r²SCAN+rVV10 passed 1 and missed 3, as the members' records say. It missed the check of changes with doping and alloying. A doped cell is one arrangement in one shape of cell, either of which can decide the sign of a change. Undoped rutile TiO₂ is much too soft here. Its permittivity in r²SCAN+rVV10 is about 270 along a and 440 along c, against a measured 90 and 167 at room temperature, and 115 and 251 at 4 K (Samara and Peercy). So it probably turns polar too readily with strain or dopants. In PBEsol even the stress-free crystal distorts, by its vibration at (½, ½, ¼), which the real one doesn't."}], "members": [{"member": "n = 0", "note": "Its own record lists a doubt.", "r²SCAN+rVV10": 3.1, "PBEsol": 2.1, "LDA": 4.1}, {"member": "n = 1 in 8 formula units, Ti₅La₂MoO₁₆", "note": "As the cell repeats, its added Mo and La atoms form endless rows of sites under 4.7 Å apart. By formal charges, its ions' shifts give a polarisation in µC/cm² of 17.6 in r²SCAN+rVV10, 31.7 in PBEsol and 31.3 in the LDA. The rutile cell ends in another form in r²SCAN+rVV10 than in PBEsol and the LDA, so their values are for different structures, in which some distances differ by about 1.0 Å or more, even at one volume. Its own record lists a doubt.", "r²SCAN+rVV10": 28.9, "PBEsol": 28.1, "LDA": 33.0}], "agreement": {"margin": 0.4, "all methods": {"on_each_member's_sign": {"agree": 2, "disagree": 0}, "on_each_pair's_order": {"agree": 1, "disagree": 0}}, "PBEsol against r²SCAN+rVV10": {"on_each_member's_sign": {"agree": 2, "disagree": 0}, "on_each_pair's_order": {"agree": 1, "disagree": 0}, "mean_difference": -0.9, "mean_absolute_difference_as_percent_of_the_mean_size": 5.6, "mean_absolute_difference_in_changes_between_members_as_percent_of_their_mean_size": 0.8}, "LDA against r²SCAN+rVV10": {"on_each_member's_sign": {"agree": 2, "disagree": 0}, "on_each_pair's_order": {"agree": 1, "disagree": 0}, "mean_difference": 2.55, "mean_absolute_difference_as_percent_of_the_mean_size": 15.9, "mean_absolute_difference_in_changes_between_members_as_percent_of_their_mean_size": 12.0}}}, {"quantity": "the permittivity between fields of ±1 MV/cm along the most polarisable axis", "methods_and_checks": [{"for": ["n = 0"], "about": "DFT in VASP at 0 K, in small ordered cells, from structures that the learned potential PET-MAD proposed. Each functional has its own relaxations. Of the checks against measurements that bear on such cells, r²SCAN+rVV10 passed none and missed 1, as the members' records say."}, {"for": ["n = 1 in 8 formula units, Ti₅La₂MoO₁₆"], "about": "DFT in VASP at 0 K, in small ordered cells, from structures that the learned potential PET-MAD proposed. Each functional has its own relaxations. Of the checks against measurements that bear on such cells, r²SCAN+rVV10 passed none and missed 1, as the members' records say. A doped cell is one arrangement in one shape of cell, either of which can decide the sign of a change."}], "members": [{"member": "n = 0", "note": "Its own record lists a doubt.", "r²SCAN+rVV10": 304.0, "PBEsol": 415.0, "LDA": 272.0}, {"member": "n = 1 in 8 formula units, Ti₅La₂MoO₁₆", "note": "As the cell repeats, its added Mo and La atoms form endless rows of sites under 4.7 Å apart. The rutile cell ends in another form in r²SCAN+rVV10 than in PBEsol and the LDA, so their values are for different structures, in which some distances differ by about 1.0 Å or more, even at one volume. Its own record lists a doubt.", "r²SCAN+rVV10": 36.1, "PBEsol": 43.0, "LDA": 34.7}], "agreement": {"margin": 8.2, "all methods": {"on_each_member's_sign": {"agree": 2, "disagree": 0}, "on_each_pair's_order": {"agree": 1, "disagree": 0}}, "PBEsol against r²SCAN+rVV10": {"on_each_member's_sign": {"agree": 2, "disagree": 0}, "on_each_pair's_order": {"agree": 1, "disagree": 0}, "mean_difference": 59.0, "mean_absolute_difference_as_percent_of_the_mean_size": 34.7, "mean_absolute_difference_in_changes_between_members_as_percent_of_their_mean_size": 38.9}, "LDA against r²SCAN+rVV10": {"on_each_member's_sign": {"agree": 2, "disagree": 0}, "on_each_pair's_order": {"agree": 1, "disagree": 0}, "mean_difference": -16.7, "mean_absolute_difference_as_percent_of_the_mean_size": 9.8, "mean_absolute_difference_in_changes_between_members_as_percent_of_their_mean_size": 11.4}}}, {"quantity": "the gap, in eV", "methods_and_checks": [{"for": ["n = 0"], "about": "DFT in VASP at 0 K, in small ordered cells, from structures that the learned potential PET-MAD proposed. Each functional has its own relaxations, but for the hybrids and any G₀W₀, which are on the r²SCAN+rVV10 structures. Of the checks against measurements that bear on such cells, HSE06 passed 1 and missed none, as the members' records say."}, {"for": ["n = 1 in 8 formula units, Ti₅La₂MoO₁₆"], "about": "DFT in VASP at 0 K, in small ordered cells, from structures that the learned potential PET-MAD proposed. Each functional has its own relaxations, but for the hybrids and any G₀W₀, which are on the r²SCAN+rVV10 structures. Of the checks against measurements that bear on such cells, HSE06 passed 1 and missed none, as the members' records say. A doped cell is one arrangement in one shape of cell, either of which can decide the sign of a change."}], "members": [{"member": "n = 0", "note": "Its own record lists a doubt.", "r²SCAN+rVV10": 2.21, "PBEsol": 1.87, "LDA": 1.84, "HSE06": 3.4, "dielectric-dependent hybrid": 3.0, "G₀W₀": 3.56}, {"member": "n = 1 in 8 formula units, Ti₅La₂MoO₁₆", "note": "As the cell repeats, its added Mo and La atoms form endless rows of sites under 4.7 Å apart. The rutile cell ends in another form in r²SCAN+rVV10 than in PBEsol and the LDA, so their values are for different structures, in which some distances differ by about 1.0 Å or more, even at one volume. Its own record lists a doubt.", "r²SCAN+rVV10": 2.81, "PBEsol": 2.43, "LDA": 2.39, "HSE06": 4.02, "dielectric-dependent hybrid": 4.15}], "agreement": {"margin": 0.02, "all methods": {"on_each_member's_sign": {"agree": 2, "disagree": 0}, "on_each_pair's_order": {"agree": 1, "disagree": 0}}, "PBEsol against r²SCAN+rVV10": {"on_each_member's_sign": {"agree": 2, "disagree": 0}, "on_each_pair's_order": {"agree": 1, "disagree": 0}, "mean_difference": -0.36, "mean_absolute_difference_as_percent_of_the_mean_size": 14.3, "mean_absolute_difference_in_changes_between_members_as_percent_of_their_mean_size": 6.7}, "LDA against r²SCAN+rVV10": {"on_each_member's_sign": {"agree": 2, "disagree": 0}, "on_each_pair's_order": {"agree": 1, "disagree": 0}, "mean_difference": -0.395, "mean_absolute_difference_as_percent_of_the_mean_size": 15.7, "mean_absolute_difference_in_changes_between_members_as_percent_of_their_mean_size": 8.3}, "HSE06 against r²SCAN+rVV10": {"on_each_member's_sign": {"agree": 2, "disagree": 0}, "on_each_pair's_order": {"agree": 1, "disagree": 0}, "mean_difference": 1.2, "mean_absolute_difference_as_percent_of_the_mean_size": 47.8, "mean_absolute_difference_in_changes_between_members_as_percent_of_their_mean_size": 3.3}, "dielectric-dependent hybrid against r²SCAN+rVV10": {"on_each_member's_sign": {"agree": 2, "disagree": 0}, "on_each_pair's_order": {"agree": 1, "disagree": 0}, "mean_difference": 1.07, "mean_absolute_difference_as_percent_of_the_mean_size": 42.4, "mean_absolute_difference_in_changes_between_members_as_percent_of_their_mean_size": 91.7}}}]}